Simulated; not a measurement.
{"material": "amorphous SiO₂/largely crystalline HfO₂ with an oxide layer of 75% Zr and 25% Nb", "family": "dipole layers between amorphous silica and largely crystalline hafnia", "design": {"dopant": "Nb", "codopant": "Zr", "share": 75}, "added_cations_1e14_per_cm2": {"Nb": 1.81, "Zr": 5.44}, "method": "Learned potentials made this structure. NEP89 quenched the two films, and PET-MAD relaxed them, and then, with every mass set to 25 u, melted the middle of the stack at 5000 K, held it at 3200 K for 4.5 ps, cooled it to 1400 K in 9 ps and then to 100 K, and relaxed it. r²SCAN at 500 eV (PAW, Γ point, dipole correction) then relaxed it for up to 12 steps, towards 0.12 eV/Å. Atoms tagged 0 stayed where the potentials put them, and those tagged 2 moved as one body. The undoped stacks' and crystalline oxides' values were calculated beforehand in the DFT code, with the same PAW files. A threshold shift is the vacuum step of a blank, which is the same stack with a layer of HfO₂, less this stack's.", "check_against_measurements": "This method missed its check: for six elements, differences between mean shifts were 0.32 V off, where 0.25 was allowed and predicting no change gives 0.44. That supports a large change's direction, and not its size. The other quantities are unchecked. No measured shift was compared for Nb. No measured shift was compared for Zr.", "limits": "There is no silicon channel, gate metal or fixed charge, and the layer was put at the interface by hand. The potentials have no explicit long-range electrostatics. PET-MAD's energies favour large dipoles more than r²SCAN's do, so it probably exaggerates differences between layers. The slab's free faces can set its gap. The melt's height is fixed by an assumed volume for each oxide, which the added thickness mostly repeats.", "note": "This is one small glass. Its step scatters from glass to glass by 0.6 to 1.2 V, depending on the layer, so only the mean of many is a prediction. A state's shares are as the DFT code divides it among the atoms, and another division would give other shares.", "zero_of_the_shifts": "The blank only adds HfO₂ to HfO₂, which should shift nothing, yet its vacuum step lies 0.26 ± 0.05 V from that of the stack with no layer, for an unknown cause. So the zero of these shifts is unsure by about that much, and those from the blank were mostly more negative than the measured ones. This layer's mean shift is negative from the blank and positive from the stack with no layer, so the calculation doesn't show which way it moves a threshold.", "threshold_shift_of_all_cells_V": {"mean": -0.087, "standard_error": 0.065, "cells": 128, "mean_from_the_stack_with_no_layer": 0.178}, "r2SCAN": {"vacuum_step_hafnia_less_silica_eV": -1.694, "slab_gap_eV": 3.895, "highest_filled_state_shares": {"Si": 0.03, "O": 0.95, "Hf": 0.0, "Zr": 0.01, "Nb": 0.0}, "lowest_empty_state_shares": {"Si": 0.0, "O": 0.29, "Hf": 0.04, "Zr": 0.13, "Nb": 0.54}, "threshold_shift_V": -0.147, "largest_force_left_eV_per_angstrom": 0.112, "dopants": {"Nb": {"effective_coordination_number": 4.59, "oxygen_bond_angstrom": 1.932, "share_of_its_oxygens_on_Si": 0.09, "share_of_its_oxygens_on_Hf": 0.45}, "Zr": {"effective_coordination_number": 4.91, "oxygen_bond_angstrom": 2.041, "share_of_its_oxygens_on_Si": 0.41, "share_of_its_oxygens_on_Hf": 0.41}}, "Si_O_Si_bridges": 41, "oxygens_on_one_Si": 14, "O_O_bonds": 0}, "structure_from_the_learned_potentials": {"cell_angstrom": [10.5, 10.5, 30.0], "elements": "Si O O O O Si Si O O O Si O Si O O Si Si O Si Si O O O O O O O Si O O Si O O O O O O O Si O Si Si O O Si O Si O O O O Si O O O O Si O O O Si O O Si O O Si O O Si Si Si O O O O Hf O O Hf Hf O O O O O Hf O O O O O Hf O O O Hf O O O O O O Hf O O Hf Hf Hf O O O O O Hf O O Hf Hf Hf O O Hf O O Hf O O O O Hf Hf O O Hf O Hf O Hf Hf O Hf Hf O Zr O O Nb O Zr O O O O O Nb Zr Zr O O O O O O O O Zr Zr O", "tags": "1111101001001000110101010100110100111100100110101001001000011110010110111121112112111211121211222122111121221212211111122222212121221122221222221111111111111111111111111", "positions_angstrom": [[3.708, 4.528, 15.75], [4.625, 0.035, 11.864], [8.533, 8.539, 10.232], [8.727, 8.175, 18.582], [7.846, 4.908, 13.172], [1.683, 9.349, 6.195], [7.732, 5.075, 11.597], [3.358, 4.165, 8.791], [4.925, 0.256, 5.952], [8.917, 6.131, 11.146], [9.61, 0.079, 6.379], [5.833, 0.377, 8.419], [3.619, 3.715, 12.94], [0.012, 7.313, 9.071], [5.95, 8.423, 5.623], [5.747, 9.278, 8.689], [7.786, 2.121, 10.259], [1.419, 5.046, 10.357], [7.364, 8.308, 6.467], [4.783, 1.55, 11.233], [2.105, 6.207, 8.038], [2.325, 3.346, 12.079], [8.967, 1.576, 6.201], [5.32, 4.658, 15.352], [4.511, 8.769, 7.744], [5.547, 8.825, 10.163], [7.072, 8.589, 8.05], [4.584, 9.181, 6.15], [8.624, 0.761, 10.9], [9.351, 8.365, 15.041], [1.116, 0.447, 8.5], [4.128, 5.221, 12.61], [8.209, 4.13, 6.891], [3.106, 8.949, 5.472], [9.765, 9.549, 12.314], [7.011, 9.469, 12.194], [6.262, 1.705, 10.59], [4.711, 2.594, 12.479], [8.014, 2.541, 7.123], [8.266, 6.064, 8.792], [8.424, 9.617, 11.433], [0.682, 6.831, 7.666], [0.907, 7.991, 6.588], [7.513, 2.835, 14.802], [5.475, 9.152, 11.737], [1.533, 2.036, 8.485], [6.368, 3.486, 15.765], [8.243, 2.182, 8.695], [3.799, 6.309, 10.226], [2.145, 10.183, 7.507], [6.48, 2.259, 6.715], [9.076, 7.046, 9.823], [10.131, 0.107, 7.937], [10.202, 5.732, 7.01], [3.22, 3.609, 14.496], [7.892, 6.78, 6.298], [8.597, 5.654, 7.242], [3.987, 2.076, 7.525], [8.492, 9.428, 6.06], [0.157, 4.65, 12.832], [0.576, 1.876, 16.302], [6.272, 5.703, 11.152], [7.971, 3.598, 10.887], [5.31, 1.259, 7.156], [0.48, 10.253, 5.501], [3.658, 1.861, 10.097], [3.064, 2.584, 8.723], [1.177, 10.486, 10.046], [4.88, 7.739, 12.274], [2.675, 5.5, 9.358], [4.788, 6.25, 11.548], [0.936, 4.025, 11.57], [3.761, 7.966, 20.642], [0.4, 7.953, 17.246], [1.967, 9.326, 22.714], [9.561, 5.484, 15.751], [8.971, 6.898, 20.327], [4.348, 7.553, 15.714], [8.966, 9.326, 22.713], [3.84, 4.062, 19.245], [0.025, 4.124, 19.079], [3.717, 9.0, 24.527], [1.933, 4.96, 19.041], [0.321, 2.738, 17.666], [1.879, 10.299, 18.941], [1.963, 1.353, 22.513], [2.014, 1.374, 20.401], [0.46, 2.686, 20.42], [3.736, 5.471, 20.843], [5.466, 4.074, 22.713], [9.065, 0.177, 18.926], [8.967, 4.078, 22.716], [7.177, 4.455, 18.926], [5.371, 5.52, 18.888], [3.716, 1.307, 24.467], [0.215, 6.559, 24.478], [3.718, 10.439, 22.996], [3.782, 3.701, 17.158], [7.216, 6.558, 24.472], [1.967, 4.078, 22.712], [9.03, 5.604, 18.674], [5.547, 8.259, 18.585], [8.803, 0.408, 14.336], [5.492, 6.904, 20.368], [0.219, 3.748, 24.526], [5.365, 0.237, 18.974], [5.466, 7.854, 24.103], [0.215, 10.441, 22.998], [3.737, 9.327, 19.108], [7.215, 3.748, 24.528], [0.32, 7.954, 20.182], [0.215, 9.002, 24.526], [8.964, 1.354, 22.516], [7.221, 0.554, 20.777], [5.195, 1.532, 20.486], [3.287, 1.945, 18.802], [0.254, 0.194, 20.9], [0.111, 9.319, 18.693], [9.174, 1.461, 20.458], [8.966, 7.854, 24.104], [8.967, 6.605, 22.519], [3.718, 6.558, 24.475], [5.466, 2.602, 24.102], [5.464, 1.353, 22.517], [0.216, 1.308, 24.469], [2.035, 6.656, 20.282], [7.214, 8.999, 24.527], [8.62, 3.168, 19.585], [5.464, 6.601, 22.519], [7.267, 5.545, 20.78], [8.966, 2.603, 24.102], [1.965, 7.855, 24.107], [7.182, 4.009, 17.045], [3.587, 2.803, 20.927], [0.217, 5.193, 23.004], [5.467, 9.324, 22.711], [3.717, 5.192, 23.002], [7.217, 1.307, 24.474], [9.084, 7.175, 16.585], [7.217, 5.19, 23.001], [1.965, 6.605, 22.522], [1.966, 2.603, 24.099], [7.218, 10.441, 23.0], [3.716, 3.749, 24.527], [7.199, 0.665, 15.321], [0.119, 2.694, 11.094], [5.781, 3.078, 19.427], [10.481, 9.834, 14.586], [7.074, 7.328, 16.407], [9.364, 4.19, 14.309], [0.047, 0.279, 16.368], [2.172, 1.622, 16.089], [3.665, 0.113, 20.881], [1.523, 8.753, 14.967], [1.05, 0.458, 13.404], [5.708, 8.572, 16.332], [0.319, 0.784, 11.63], [3.831, 1.373, 16.975], [7.208, 8.118, 20.598], [0.125, 5.495, 20.815], [3.876, 9.772, 17.018], [10.394, 2.648, 15.083], [7.114, 10.099, 17.048], [2.632, 5.716, 15.947], [2.631, 7.644, 18.472], [5.914, 9.713, 14.824], [2.412, 7.646, 16.369], [7.196, 9.631, 19.101], [5.578, 2.023, 16.056]]}, "structure_after_r2SCAN": {"cell_angstrom": [10.5, 10.5, 30.0], "elements": "Si O O O O Si Si O O O Si O Si O O Si Si O Si Si O O O O O O O Si O O Si O O O O O O O Si O Si Si O O Si O Si O O O O Si O O O O Si O O O Si O O Si O O Si O O Si Si Si O O O O Hf O O Hf Hf O O O O O Hf O O O O O Hf O O O Hf O O O O O O Hf O O Hf Hf Hf O O O O O Hf O O Hf Hf Hf O O Hf O O Hf O O O O Hf Hf O O Hf O Hf O Hf Hf O Hf Hf O Zr O O Nb O Zr O O O O O Nb Zr Zr O O O O O O O O Zr Zr O", "tags": "1111101001001000110101010100110100111100100110101001001000011110010110111121112112111211121211222122111121221212211111122222212121221122221222221111111111111111111111111", "positions_angstrom": [[3.913, 4.934, 15.626], [4.634, 0.06, 11.834], [8.567, 8.573, 10.259], [8.92, 8.738, 18.57], [7.905, 5.086, 13.16], [1.683, 9.349, 6.195], [7.758, 5.141, 11.58], [3.358, 4.165, 8.791], [4.925, 0.256, 5.952], [8.97, 6.15, 11.118], [9.61, 0.079, 6.379], [5.833, 0.377, 8.419], [3.706, 3.77, 12.95], [0.012, 7.313, 9.071], [5.95, 8.423, 5.623], [5.747, 9.278, 8.689], [7.775, 2.167, 10.254], [1.46, 5.072, 10.382], [7.364, 8.308, 6.467], [4.788, 1.577, 11.221], [2.105, 6.207, 8.038], [2.344, 3.409, 12.204], [8.967, 1.576, 6.201], [5.515, 5.118, 15.266], [4.511, 8.769, 7.744], [5.595, 8.83, 10.168], [7.072, 8.589, 8.05], [4.584, 9.181, 6.15], [8.616, 0.824, 10.892], [9.564, 8.686, 15.058], [1.116, 0.447, 8.5], [4.189, 5.262, 12.565], [8.209, 4.13, 6.891], [3.106, 8.949, 5.472], [9.768, 9.687, 12.347], [7.029, 9.516, 12.198], [6.249, 1.75, 10.557], [4.742, 2.611, 12.476], [8.014, 2.541, 7.123], [8.266, 6.064, 8.792], [8.447, 9.679, 11.439], [0.682, 6.831, 7.666], [0.907, 7.991, 6.588], [7.71, 3.256, 14.873], [5.499, 9.186, 11.73], [1.533, 2.036, 8.485], [6.569, 3.986, 15.784], [8.243, 2.182, 8.695], [3.822, 6.331, 10.191], [2.145, 10.183, 7.507], [6.48, 2.259, 6.715], [9.074, 7.076, 9.807], [10.131, 0.107, 7.937], [10.202, 5.732, 7.01], [3.53, 3.738, 14.562], [7.892, 6.78, 6.298], [8.597, 5.654, 7.242], [3.987, 2.076, 7.525], [8.492, 9.428, 6.06], [0.253, 4.833, 12.844], [0.643, 2.27, 16.42], [6.312, 5.781, 11.11], [7.953, 3.634, 10.915], [5.31, 1.259, 7.156], [0.48, 10.253, 5.501], [3.636, 1.887, 10.117], [3.064, 2.584, 8.723], [1.174, 10.501, 10.048], [4.89, 7.777, 12.265], [2.675, 5.5, 9.358], [4.82, 6.304, 11.501], [0.989, 4.099, 11.622], [3.954, 8.579, 20.616], [0.536, 8.282, 17.276], [2.194, 9.968, 22.7], [9.729, 5.892, 15.746], [9.197, 7.507, 20.306], [4.435, 8.053, 16.012], [9.192, 9.968, 22.698], [4.051, 4.649, 19.218], [0.239, 4.705, 19.078], [3.944, 9.642, 24.512], [2.139, 5.57, 18.979], [0.481, 3.187, 17.757], [2.049, 10.848, 18.934], [2.189, 1.995, 22.498], [2.217, 1.969, 20.377], [0.688, 3.318, 20.436], [3.948, 6.078, 20.81], [5.693, 4.716, 22.698], [9.284, 0.732, 18.956], [9.194, 4.72, 22.702], [7.377, 5.032, 18.921], [5.573, 6.097, 18.875], [3.942, 1.949, 24.452], [0.442, 7.201, 24.463], [3.944, 11.081, 22.982], [3.94, 4.273, 17.12], [7.443, 7.2, 24.458], [2.194, 4.72, 22.697], [9.232, 6.191, 18.62], [5.75, 8.812, 18.599], [8.986, 0.769, 14.401], [5.685, 7.502, 20.344], [0.446, 4.39, 24.512], [5.637, 0.742, 19.101], [5.693, 8.495, 24.088], [0.442, 11.083, 22.983], [3.936, 9.954, 19.081], [7.442, 4.39, 24.514], [0.532, 8.554, 20.13], [0.442, 9.643, 24.511], [9.191, 1.996, 22.502], [7.474, 1.178, 20.799], [5.422, 2.126, 20.478], [3.516, 2.475, 18.763], [0.486, 0.834, 20.913], [0.299, 9.874, 18.543], [9.403, 2.059, 20.449], [9.192, 8.496, 24.089], [9.194, 7.247, 22.504], [3.944, 7.2, 24.46], [5.692, 3.244, 24.088], [5.69, 1.995, 22.502], [0.442, 1.95, 24.455], [2.242, 7.28, 20.245], [7.441, 9.641, 24.513], [8.833, 3.771, 19.584], [5.691, 7.243, 22.505], [7.483, 6.144, 20.746], [9.193, 3.244, 24.088], [2.192, 8.497, 24.092], [7.368, 4.622, 17.017], [3.796, 3.414, 20.872], [0.443, 5.835, 22.989], [5.694, 9.966, 22.696], [3.944, 5.833, 22.987], [7.444, 1.948, 24.459], [9.204, 7.537, 16.649], [7.444, 5.832, 22.986], [2.192, 7.247, 22.507], [2.193, 3.244, 24.084], [7.444, 11.082, 22.985], [3.943, 4.39, 24.512], [7.366, 1.138, 15.367], [0.136, 2.8, 11.14], [5.991, 3.651, 19.382], [10.607, 10.187, 14.675], [7.222, 7.842, 16.434], [9.472, 4.538, 14.345], [0.147, 0.643, 16.549], [2.199, 2.023, 16.088], [3.86, 0.735, 20.871], [1.74, 9.237, 15.12], [1.128, 0.65, 13.355], [5.858, 9.103, 16.417], [0.324, 0.869, 11.6], [3.934, 1.998, 16.874], [7.429, 8.712, 20.618], [0.333, 6.099, 20.783], [4.257, 10.505, 17.076], [10.413, 2.986, 15.201], [7.322, 10.612, 17.081], [2.779, 6.072, 15.597], [2.83, 8.233, 18.425], [6.072, 10.2, 14.874], [2.444, 7.892, 16.368], [7.426, 10.207, 19.146], [5.8, 2.547, 16.14]]}, "run_times": ["melt and quench of 2 cells with the learned potential PET-MAD, 64 runs (169 atoms): 2,537 to 5,374 s each on 4 vCPUs (AMD EPYC, Intel Xeon).", "r²SCAN relaxation, 128 runs (169 atoms): 93 to 1,081 s each on 16 vCPUs (AMD EPYC, Intel Xeon).", "HSE06 single point, 4 runs (169 atoms): 486 to 819 s each on 16 vCPUs (AMD EPYC, Intel Xeon)."]}